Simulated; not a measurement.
{"formula": "AgZn", "space_group": "Pm-3m", "property": "phonon spectrum", "method": {"name": "harmonic phonons by finite displacements in r²SCAN", "program": "The DFT code for the forces and phonopy 4.13 for the interpolation, with our own scripts for the force constants and sums", "known_error": "In our tests on crystals that r²SCAN makes metals without moments, the entropy at 298 K was typically 2% from the measured one and at worst 13% too low (13 crystals), the highest optical frequency at Γ, without any longitudinal shift, typically 4% and at worst 14% (14), and the zone's boundary wasn't tested."}, "notes": ["The force constants are from frozen waves at 6 distinct wavevectors, on a superlattice that is at least 10 Å across. The softest waves were calculated again with more k-points.", "The electrons are smeared by 0.15 eV, which weakens any anomaly that comes from the Fermi surface.", "The sums over the modes are given whether or not the crystal survives to each temperature, and leave out anharmonicity, thermal expansion and the electrons' part.", "The k-points can move a metal's low modes far: in our tests a denser mesh raised one by half in one metal, and made a large imaginary one real in another.", "An instability that the Fermi surface causes between the calculated wavevectors could be missed, as could a weak one to a uniform strain.", "The Debye temperature is that of a Debye spectrum with the same mean frequency, and can lie far from the usual one, which rests on the sound waves.", "The dispersion's lines are in the reciprocal axes of the conventional cell, and run from Γ up to the wave that doubles the primitive cell. A point with * is interpolated, which is least sure for the lowest branches, and can make a real mode imaginary.", "The remaining notes are on the crystal's structure and ground state.", "A real form can lie above another if it is made at high pressure or temperature. DFT can also misrank two forms, as r²SCAN puts rutile above anatase, and hcp Co above bcc."], "structure": {"cell": {"a": 3.141}, "sites": [["Ag", "1a", 0, 0, 0], ["Zn", "1b", 0.5, 0.5, 0.5]], "relaxed_in": "r²SCAN", "starting_structure": "a measured one from the Crystallography Open Database"}, "values": {"has_imaginary_modes": false, "highest_frequency_cm-1": 182, "optical_frequencies_at_gamma_cm-1": [155, 155, 155], "frequencies_at_zone_boundary_cm-1": {"M": [25, 25, 101, 132, 182, 182], "X": [90, 90, 125, 126, 126, 146], "R": [111, 111, 111, 135, 135, 135]}, "dispersion_cm-1": {"(ζ, 0, 0)": {"ζ = 0": [0, 0, 0, 155, 155, 155], "ζ = 1/8*": [35, 35, 42, 153, 153, 157], "ζ = 1/4*": [63, 63, 80, 144, 144, 157], "ζ = 3/8*": [82, 82, 109, 133, 133, 153], "ζ = 1/2": [90, 90, 125, 126, 126, 146]}, "(ζ, ζ, 0)": {"ζ = 0": [0, 0, 0, 155, 155, 155], "ζ = 1/8*": [15, 48, 73, 147, 150, 160], "ζ = 1/4": [19, 81, 105, 137, 143, 170], "ζ = 3/8*": [21, 64, 96, 131, 171, 178], "ζ = 1/2": [25, 25, 101, 132, 182, 182]}, "(ζ, ζ, ζ)": {"ζ = 0": [0, 0, 0, 155, 155, 155], "ζ = 1/8*": [36, 36, 90, 140, 157, 157], "ζ = 1/4*": [60, 60, 84, 155, 155, 157], "ζ = 3/8*": [72, 88, 88, 146, 146, 162], "ζ = 1/2": [111, 111, 111, 135, 135, 135]}}, "density_of_states": {"bin_width_cm-1": 10, "percent_of_modes": [0, 0, 2, 3, 5, 6, 7, 6, 7, 10, 4, 0, 3, 13, 7, 7, 15, 6, 0]}, "mean_frequency_cm-1": 112, "mean_frequency_by_element_cm-1": {"Ag": 97, "Zn": 127}, "debye_temperature_of_the_mean_frequency_K": 215, "widest_gap_cm-1": 0, "zero_point_energy_meV_per_atom": 20.8, "vibrational_free_energy_meV_per_atom": {"50 K": 20, "100 K": 13, "200 K": -15, "298 K": -55, "600 K": -220, "1000 K": -499}, "vibrational_entropy_J_per_K_mol_atoms": {"50 K": 7.3, "100 K": 18.5, "200 K": 33.8, "298 K": 43.3, "600 K": 60.5, "1000 K": 73.2}, "isochoric_heat_capacity_J_per_K_mol_atoms": {"50 K": 11.9, "100 K": 19.8, "200 K": 23.5, "298 K": 24.3, "600 K": 24.8, "1000 K": 24.9}, "isochoric_specific_heat_at_298_K_J_per_g_K": 0.28, "mean_on_site_force_constant_N_per_m": {"Ag": 72, "Zn": 69}, "rms_displacement_along_one_axis_at_298_K_Å": {"Ag": 0.124, "Zn": 0.128}, "rms_displacement_along_one_axis_at_0_K_Å": {"Ag": 0.045, "Zn": 0.051}}, "measured": ["Measured: Debye temperature 217.1 K (polycrystal, calorimetric, adiabatic calorimetry).", "Measured: Debye temperature 217 K (from the low-temperature heat capacity, on a polycrystal)."], "ground_state": {"method": "r²SCAN", "program": "dft", "energy_above_hull_meV_per_atom": 17, "magnetic_order": "none"}, "notes_on_the_results": {"notes": ["The zone's boundary is listed only where a wave doubles the cell. The softest mode there has 57% of its kinetic energy on Ag and 43% on Zn. Zn moves furthest.", "The spectrum has no gap wider than 6 cm⁻¹.", "The remaining notes are on the crystal's structure and ground state.", "Another structure of this formula, one from the Materials Project in space group Pm, lies 8 meV per atom below the crystal."]}, "run_times": {"this_property": ["r²SCAN single point, 2 runs (2 atoms): 9 s (8,192 k-points) and 14 s (23,328 k-points) on 4 vCPUs (AMD EPYC).", "r²SCAN single point, 8 runs: from 18 s (2 atoms, 8,192 k-points) to 73 s (8 atoms, 2,048 k-points) on 16 vCPUs (AMD EPYC), summing to 5.6 min.", "phonopy, phonon spectrum and thermal properties from given force constants (2 atoms): 2 s on 4 vCPUs (AMD EPYC).", "phonopy, phonon density of states from given force constants (2 atoms): 1 s on 4 vCPUs (AMD EPYC).", "phonopy, phonon dispersion from given force constants (2 atoms): 1 s on 4 vCPUs (AMD EPYC).", "Together these used 92 vCPU-minutes."]}}